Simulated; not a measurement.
{"formula": "Zr2TlC", "space_group": "P6_3/mmc", "property": "Seebeck coefficient against doping and temperature", "of": {"carriers": "holes"}, "method": {"name": "Boltzmann equation at a constant relaxation time, on r²SCAN's bands with spin–orbit coupling", "program": "The DFT code and BoltzTraP2 26.3.1", "known_error": "In our tests on six undoped semimetals at 300 K, it had the wrong sign in four, and missed the measured coefficients by 9 to 177 μV/K. In later tests with the DFT code on ScAs and WSi₂, whose bands overlap by over 1 eV, it had the right signs, and missed their small coefficients by up to 7 μV/K. Our only test on a doped crystal whose bands overlap by over 0.1 eV in r²SCAN was Cu₃SbSe₄, which is really a semiconductor, and there it missed measured coefficients by up to 340 μV/K. Our checks add no k-points between the lines that a note describes, so a value can occasionally be off by several times what they show, above all where many bands cross near an edge, as in a supercell."}, "notes": ["Each mass is that of one parabolic band with as many holes and the same conductivity or Seebeck coefficient. Those are of the holes alone, and count the undoped crystal's own among them.", "The values without an axis are for grains of all orientations side by side.", "While one sign of carrier conducts, the coefficient depends on how the relaxation time changes with energy, and not on its length. The second set of values has scattering in proportion to the density of states, which in doped crystals missed measurements by more, nearly always falling short, and sometimes had the wrong sign. Among undoped semimetals it had the measured sign in CoSi, NbP, NbAs, TaAs and ScAs, but on r²SCAN's bands not in Fe₂VAl.", "Doping only moves the Fermi level in the static crystal's bands, which is crude at 10²¹ per cm³. Phonon drag and polarons are left out, and whether the crystal can be so doped or so heated isn't calculated."], "caution": "Some of these results are doubtful; see the notes after them.", "structure": {"cell": {"a": 3.38, "c": 14.995}, "sites": [["Zr", "4f", "1/3", "2/3", 0.5819], ["Tl", "2c", "1/3", "2/3", 0.25], ["C", "2a", 0, 0, 0]], "relaxed_in": "r²SCAN", "starting_structure": "a calculated one from the Materials Project"}, "values": {"net_doping_per_cm3": [1e+18, 1e+19, 1e+20, 1e+21], "seebeck_coefficient_microvolt_per_K": {"300 K": [10, 10, 11, 10], "600 K": [16, 16, 16, 16], "900 K": [20, 20, 20, 19]}, "seebeck_coefficient_with_scattering_by_density_of_states_microvolt_per_K": {"300 K": [-16, -16, -16, -15], "600 K": [-16, -16, -16, -16], "900 K": [-13, -13, -13, -14]}, "seebeck_coefficient_by_axis_microvolt_per_K": {"a": {"300 K": [10, 10, 10, 11], "600 K": [17, 17, 17, 17], "900 K": [22, 22, 22, 21]}, "c": {"300 K": [13, 13, 13, 1], "600 K": [-2, -2, -2, -6], "900 K": [-18, -18, -18, -17]}}, "conductivity_over_relaxation_time_1e18_per_ohm_m_s": {"300 K": [290, 290, 290, 310], "600 K": [290, 290, 290, 310], "900 K": [290, 290, 290, 310]}, "conductivity_over_relaxation_time_by_axis_1e18_per_ohm_m_s": {"a": {"300 K": [410, 410, 410, 440], "600 K": [410, 410, 410, 440], "900 K": [400, 400, 410, 430]}, "c": {"300 K": [53, 53, 54, 58], "600 K": [53, 53, 53, 53], "900 K": [54, 54, 54, 52]}}, "undoped_seebeck_coefficient_microvolt_per_K": {"300 K": 10, "600 K": 16, "900 K": 20}, "undoped_seebeck_coefficient_with_scattering_by_density_of_states_microvolt_per_K": {"300 K": -16, "600 K": -16, "900 K": -13}, "undoped_seebeck_coefficient_by_axis_microvolt_per_K": {"a": {"300 K": 10, "600 K": 17, "900 K": 22}, "c": {"300 K": 13, "600 K": -2, "900 K": -18}}, "undoped_conductivity_over_relaxation_time_1e18_per_ohm_m_s": {"300 K": 290, "600 K": 290, "900 K": 290}, "undoped_conductivity_over_relaxation_time_by_axis_1e18_per_ohm_m_s": {"a": {"300 K": 410, "600 K": 410, "900 K": 400}, "c": {"300 K": 53, "600 K": 53, "900 K": 54}}, "undoped_carriers_of_each_sign_per_cm3": {"300 K": 7.6e+21, "600 K": 7.6e+21, "900 K": 7.6e+21}, "fermi_level_below_the_valence_band_top_eV": {"300 K": [1.0, 1.0, 1.01, 1.06], "600 K": [1.0, 1.0, 1.0, 1.05], "900 K": [0.98, 0.99, 0.99, 1.04]}, "conductivity_mass_in_electron_masses": {"300 K": [1.3, 1.3, 1.3, 1.2], "600 K": [1.3, 1.3, 1.3, 1.3], "900 K": [1.3, 1.3, 1.3, 1.3]}, "seebeck_mass_in_electron_masses": {"300 K": [1.2, 1.2, 1.2, 1.1], "600 K": [1.1, 1.1, 1.1, 1.1], "900 K": [1.0, 1.0, 1.0, 1.0]}, "highest_power_factor_over_relaxation_time_1e10_W_per_m_K2_s": {"300 K": 3.5, "600 K": 7.9, "900 K": 11}, "doping_at_that_power_factor_per_cm3": {"300 K": 5e+20, "600 K": 5e+20, "900 K": 3e+20}, "seebeck_coefficient_at_that_power_factor_microvolt_per_K": {"300 K": 11, "600 K": 16, "900 K": 20}, "overlap_of_these_bands_eV": 1.91}, "ground_state": {"method": "r²SCAN", "program": "dft", "energy_above_hull_meV_per_atom": 0, "magnetic_order": "none"}, "notes_on_the_results": {"notes": ["The undoped crystal's own electrons and holes change the coefficient by 10 μV/K or more up to 10²¹ per cm³ at 300 K, up to 10²¹ at 600 K and up to 10²¹ at 900 K, and the second set's often at heavier doping and lower temperature too. Those values hang on the overlap, and on giving electrons and holes the same relaxation time. r²SCAN can close a real gap. HSE06 gives these bands no gap.", "The bands have an overlap of 1.91 eV, against an overlap of 1.98 eV without spin–orbit coupling. A narrow gap or an overlap can change much with the method, and these results with it.", "The sums count the calculated bands' states within 1.2 eV of the band edges, with BoltzTraP2's limit on the Fermi function's argument (fd._FD_XMAX) set to 60. For the second set, our script finds the mean squared velocity at each energy in bins of 0.005 meV, on up to eight randomly shifted k-meshes.", "BoltzTraP2 interpolated the bands from 2,019 k-points that symmetry leaves distinct, and misses further points in and around the overlap by about 4 meV. The crystal's lattice planes lie up to 15.0 Å apart, so each k-point near a band edge was put on a line of 12 across the zone, at right angles to those planes. As a check, the sums were repeated with lines of half as many, and with a Fourier series that is smoother from one line to the next, and on a coarser mesh of the interpolated bands, each time with other random shifts. That changes the given tables of Seebeck coefficients and conductivities by 1% or less, with a coefficient's size taken as at least 86 μV/K and at most 500.", "If the real crystal has a gap, even HSE06 may leave it too narrow or closed, since the structure was relaxed without one, which can move the bonds that set it.", "The undoped values hang on the overlap, and the coefficient above all on the assumption that electrons and holes have the same relaxation time. At 300, 600 and 900 K the two sets disagree even in its sign, so the bands alone don't settle it.", "The highest power factor is sought among the dopings of 10¹⁷ to 10²¹ per cm³ that give the coefficient the carriers' own sign, and leave the Fermi level within 0.5 eV of the overlap. At 300, 600 and 900 K its coefficient is under 100 μV/K in size, so the carriers' own conduction of heat would leave a poor thermoelectric."]}, "run_times": {"this_property": ["r²SCAN+SOC single point with band energies, 4 runs (8 atoms, 432 k-points): from 8 s (bands at 32 k-points) to 29 s (bands at 249 k-points) on 16 vCPUs (AMD EPYC), summing to 90 s.", "r²SCAN+SOC single point with band energies, 6 runs (8 atoms, 432 k-points, bands at 220 k-points): 85 s to 4.6 min each on 4 vCPUs (Intel Xeon), summing to 16 min.", "BoltzTraP2, band interpolation and Boltzmann transport, 4 runs (8 atoms, 10 bands): from 78 s to 4.1 min (both of those: 2,019 irreducible k-points) on 4 vCPUs, summing to 11 min.", "Together these used 2.2 vCPU-hours."]}}